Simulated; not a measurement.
{"formula": "NaCr2RhO8", "space_group": "C2/m", "property": "relaxed structure and formation energy", "method": {"name": "r²SCAN", "program": "dft", "known_error": "On oxides and halides in our tests, it missed measured formation enthalpies by 0.07 eV per atom and volumes by 1% on average. Its competing phases and elements may have used any of our builds. Put on one zero, their energies agreed within 0.13 meV per atom in nine of ten, but about one magnetic run in fifty ended in another state."}, "notes": ["The hull is built from a list of measured and predicted phases of these elements, in the same method. Most of those were relaxed by a learned potential and then loosely by DFT, which in a few left the potential's cell as it was.", "In our tests the cohesive energies of 22 transition metals missed by 0.4 eV per atom on average, and a compound carries its elements' errors in proportion.", "A label such as O1 counts that element's sites, in the structure's order.", "Our list of phases has no other structure of this formula, so none was compared."], "caution": "Some of these results are doubtful; see the notes after them.", "values": {"formation_energy_eV_per_atom": -1.709, "energy_above_hull_meV_per_atom": 0, "cohesive_energy_eV_per_atom": 4.73, "band_gap_eV": 0.93, "gap_is_direct": false, "least_direct_gap_eV": 1.19, "density_g_per_cm3": 3.75, "volume_Å3_per_atom": 13.19, "magnetic_order": "none", "dimensions_of_bonding": 3, "is_polar": false, "nearest_neighbours_Å": {"Cr–O": 1.59, "Rh–O": 1.96, "Na–O": 2.4}, "neighbours": {"Na": "6 O (2 at 2.40 and 4 at 2.41 Å) [NaO₆ octahedron, angles 69 to 111°]", "Cr": "4 O (1 at 1.59, 1 at 1.64 and 2 at 1.69 Å) [CrO₄ tetrahedron]", "Rh": "6 O (2 at 1.96 and 4 at 2.00 Å) [RhO₆ octahedron, angles 86 to 94°]", "O1": "1 Cr at 1.64 Å and 1 Rh at 1.96 Å (Cr–O–Rh 141°)", "O2": "1 Cr at 1.59 Å and 1 Na at 2.40 Å", "O3": "1 Cr at 1.69 Å, 1 Rh at 2.00 Å (Cr–O–Rh 131°) and 1 Na at 2.41 Å"}, "shortest_distances_of_other_pairs_Å": {"Cr–Rh": 3.36, "Na–Rh": 3.42, "Na–Cr": 3.53, "Cr–Cr": 3.87}, "lowest_mixture_of_other_formulas": [{"formula": "NaCr3O8", "space_group": "C2/m", "share_of_atoms": 0.5, "formation_energy_eV_per_atom": -2.023, "structure_is_from": "the Materials Project"}, {"formula": "RhO2", "space_group": "P4_2/mnm", "share_of_atoms": 0.25, "formation_energy_eV_per_atom": -0.956, "structure_is_from": "the Materials Project"}, {"formula": "Na2Cr2O7", "space_group": "P-1", "share_of_atoms": 0.229, "formation_energy_eV_per_atom": -1.956, "structure_is_from": "the Materials Project"}, {"formula": "O2", "space_group": "C2/m", "share_of_atoms": 0.021, "formation_energy_eV_per_atom": -0.028, "structure_is_from": "the Materials Project"}], "energy_above_that_mixture_meV_per_atom": -10}, "structure": {"cell": {"a": 8.412, "b": 5.505, "c": 6.837, "beta": 90.74}, "sites": [["Na", "2a", 0, 0, 0], ["Cr", "4i", 0.3619, 0, 0.724], ["Rh", "2c", 0, 0, 0.5], ["O", "4i", 0.2302, 0, 0.5447], ["O", "4i", 0.2794, 0, 0.9312], ["O", "8j", 0.0235, 0.2484, 0.2896]], "relaxed_in": "r²SCAN", "before_relaxation": {"source": "a calculated one from the Open Quantum Materials Database", "space_group": "C2/m", "cell": {"a": 8.04, "b": 5.42, "c": 6.723, "beta": 92.13}, "sites": [["Na", "2a", 0, 0, 0], ["Cr", "4i", 0.3728, 0, 0.7294], ["Rh", "2c", 0, 0, 0.5], ["O", "4i", 0.2418, 0, 0.5318], ["O", "4i", 0.2845, 0, 0.9406], ["O", "8j", 0.0042, 0.2456, 0.2796]]}}, "notes_on_the_results": {"notes": ["DFT reaches this structure both by itself and after a learned potential has taken the relaxation's first steps. No distortion of lower symmetry was looked for, except any that an order of spins or orbitals brings, so the crystal may be unstable against one.", "Through its 6 O, Na shares edges with 2 Rh, and corners with 6 Cr. Through its 4 O, Cr shares corners with 3 Na and 3 Rh. Through its 6 O, Rh shares edges with 2 Na, and corners with 6 Cr.", "The formation energy is relative to bcc Na, antiferromagnetic bcc Cr, fcc Rh and O₂ molecules.", "No lower state came from starting with parallel spins.", "The band gap is indirect, from the zone-boundary point k = (0.5, 0.5, −0.5) to a point near k = (0.46, 0, 0.15). The least direct gap lies at a point near k = (0.49, 0, 0.17). Here k is in the reciprocal axes of the conventional cell.", "In our tests on compounds of Rh, Ir, Pd, Pt or Au with oxygen or a halogen, so narrow a gap in r²SCAN was typically 45 to 65% narrower than HSE06's, which may itself be too wide."]}, "run_times": {"relaxation_and_ground_state": ["The learned potential PET-OMat, first guess at the structure, which DFT may not use (12 atoms): 18 s on 4 vCPUs (AMD EPYC).", "r²SCAN single point, 6 runs (12 atoms): from 12 s (147 k-points, light settings) to 26 s (288 k-points) on 4 vCPUs (Intel Xeon), summing to 1.9 min.", "r²SCAN relaxation (12 atoms, 147 k-points, 7 steps): 14 s on 16 vCPUs (Intel Xeon).", "r²SCAN relaxation, 2 runs (12 atoms): 16 s (60 k-points, 2 steps) and 23 s (48 k-points, 6 steps) on 4 vCPUs (Intel Xeon).", "r²SCAN single point with band energies (12 atoms, 144 k-points, bands at 216 k-points): 15 s on 16 vCPUs (AMD EPYC).", "r²SCAN single point with band energies (12 atoms, 144 k-points, bands at 18 k-points): 14 s on 4 vCPUs (Intel Xeon).", "Together these used 20 vCPU-minutes."]}}